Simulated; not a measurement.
{"formula": "Ba2Mg3In5", "space_group": "P-4m2", "property": "optical response and colour of a metal", "method": {"name": "r²SCAN", "program": "dft", "known_error": "In our tests on 21 metals, its reflectance near 633 nm missed the measured one by 4 percentage points in the median, but by 19 to 28 in copper, TiN and AuAl₂, and in an earlier test by 38 in VN."}, "notes": ["The spectrum is that of independent particles, without local fields or spin–orbit coupling. The free electrons' damping isn't calculated, but taken as 0.1 eV. The transitions between bands are smeared by 0.1 eV, and their lifetimes, which would smooth peaks and dips, are left out.", "A reflectance is a flat surface's at normal incidence, and the colour is that of its mirror reflection in daylight. They and ε are means over polarisations. The film is free-standing and has that mean ε, and the sunlight is AM1.5G. The sphere is far smaller than the wavelength, and a value for a range is a mean over photon energy. The dip is the lowest clear local minimum from 390 to 750 nm, and its place is only rough.", "The lowest plasmon is taken as the first energy at which ε₁ rises through zero with an ε₂ under 2, or under 5 if that zero is sharp. The strongest peak of energy loss can lie far higher. Over 8 eV ε₁ often grazes zero, so the plasmon can be many eV wide, and another zero could have counted. Its energy hasn't been tested against measurement."], "caution": "The crystal's structure or ground state is in some doubt; see the notes after the results.", "structure": {"cell": {"a": 4.857, "c": 12.601}, "sites": [["Ba", "2g", 0, 0.5, 0.2516], ["Mg", "1a", 0, 0, 0], ["Mg", "1b", 0.5, 0.5, 0], ["Mg", "1c", 0.5, 0.5, 0.5], ["In", "1d", 0, 0, 0.5], ["In", "2g", 0, 0.5, 0.6378], ["In", "2g", 0, 0.5, 0.8667]], "relaxed_in": "r²SCAN", "starting_structure": "a calculated one, made by putting other elements into a structure from the Materials Project or the Crystallography Open Database and relaxing it with the learned potential PET-OMat"}, "values": {"unscreened_plasma_energy_of_free_electrons_eV": 3.9, "least_unscreened_plasma_energy_over_polarisations_eV": 3.22, "polarisation_of_plasmon_and_onset": "across c", "lowest_plasmon_eV": 10.49, "interband_onset_eV": null, "reflectance_percent": {"450 nm": 53, "550 nm": 55, "633 nm": 58, "650 nm": 59}, "permittivity_at_633_nm": {"ε1": -4.5, "ε2": 20}, "dip_in_reflectance": {"wavelength_nm": 440, "reflectance_percent": 53}, "interband_ε2": {"0.5 eV": 32, "0.75 eV": 18, "1 eV": 18, "1.25 eV": 21, "1.5 eV": 22, "2 eV": 19, "3 eV": 13, "5 eV": 3.6}, "plasmonic_quality_−ε1/ε2_at_633_nm": 0.22, "colour_CIELAB": {"L*": 79, "a*": 2, "b*": 2, "C*": 3}, "sunlight_absorbed_by_an_opaque_piece_percent": 43, "daylight_through_a_10_nm_film_percent": 25, "width_of_hyperbolic_range_eV": 0.0, "absorption_of_a_small_sphere_in_water_um2_per_um3": {"400 to 700 nm": 17, "700 to 1350 nm": 5.7}, "mean_interband_ε2_from_800_to_2500_nm": 21}, "ground_state": {"method": "r²SCAN", "program": "dft", "energy_above_hull_meV_per_atom": 0, "magnetic_order": "none"}, "notes_on_the_results": {"notes": ["The free electrons' plasma energy is 3.90 eV (4.2 across c and 3.2 along c). The plasmon is given for light polarised across c, where the crystal conducts best. That polarisation's ε₁ first rises through zero at 1.01 eV, but with an ε₂ of 15 that is too damped to count as a plasmon. The lowest zero that is sharp, or has little loss, is the plasmon at 10.49 eV.", "Up to 8 eV, the mean ε₂ of the transitions between bands has a local peak of 28 at 1.7 eV. For light polarised across c, the ε₂ of the transitions between bands is already over 1 at 0.3 eV, the lowest energy that is looked at, so no onset is given. A clear window, in which it stays under 1 just above the plasmon, is looked for only where the plasmon lies under 5 eV.", "At 633 nm, depending on the polarisation, it reflects 57% across c and 61% along c, a contrast of 4 points.", "The absorption of a small sphere of it in water has no strong, clear peak between 0.5 and 5 eV, but rises to 136 μm² per μm³ by 5 eV. The sphere's plasmon needs ε₁ near −3.5 and a small ε₂.", "From 1.25 eV to 1.75 eV, ε₁ is negative for one polarisation and positive for another, and that is the widest of several such stretches. But to count as hyperbolic it has to be larger in size than ε₂ in both, and no such range is 0.05 eV wide. Within that stretch it comes nearest at 1.70 eV, where ε is 4.2 + 30i across c and −3.0 + 25i along c.", "The remaining notes are on the crystal's structure and ground state.", "Learned potentials relaxed some other structures of this formula and put them higher, and DFT didn't calculate them, so one may still be lower."]}, "run_times": {"this_property": ["r²SCAN single point with independent-particle optics (10 atoms, 196 k-points, 98-point k-mesh for the optics, 150 bands, k·p interpolation between the k-points): 83 s on 4 vCPUs (AMD EPYC)."]}}